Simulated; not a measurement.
{"formula": "MoO2", "space_group": "P2_1/c", "property": "relaxed structure and ground state", "method": {"name": "rVV10", "program": "VASP 6.6.1", "in_general": "The crystal is relaxed with density functional theory in VASP, a plane-wave PAW code, using rVV10, a nonlocal van der Waals functional, with spin. DFT starts from a learned potential's guess (PET-MAD or PET-OMat) where that lies near the starting structure, and from the starting structure too where the guess goes far. A few collinear magnetic orders are tried wherever a moment survives, and the relaxation keeps the starting symmetry unless such an order lowers it. All this is at 0 K, for perfectly ordered crystals, without zero-point energy, spin–orbit coupling or a Hubbard U. VASP gives the energies, forces and stresses, and our own optimiser moves the atoms and the cell, with the stress corrected for the finite cutoff."}, "structure": {"cell": {"a": 5.61, "b": 4.919, "c": 5.703, "beta": 119.81}, "sites": [["Mo", "4e", 0.2312, 0.0071, 0.2151], ["O", "4e", 0.1116, 0.7181, 0.3781], ["O", "4e", 0.3916, 0.1972, 0.5925]], "relaxed_in": "rVV10", "starting_structure": "a calculated one from the Materials Project", "before_relaxation": {"space_group": "P2_1/c", "cell": {"a": 5.541, "b": 4.869, "c": 5.641, "beta": 120.18}, "sites": [["Mo", "4e", 0.2299, 0.0078, 0.2132], ["O", "4e", 0.1118, 0.719, 0.3777], ["O", "4e", 0.3906, 0.1979, 0.5917]]}}, "values": {"volume_Å3_per_atom": 11.38, "density_g_per_cm3": 6.22, "formation_energy_eV_per_atom": -2.132, "band_gap_eV": 0.0, "magnetic_order": "none"}, "notes_on_the_results": {"notes": ["Relaxed MoO₂: space group P2_1/c, 12 atoms in the primitive cell, 11.38 Å³ per atom, 6.22 g/cm³", "Neighbours: Mo has 6 O at 1.99 to 2.10 Å and 1 Mo at 2.54 Å [MoO₆ octahedron, angles 83 to 102°]. O1 has 3 Mo (1 at 1.99, 1 at 2.01 and 1 at 2.02 Å). O2 has 3 Mo (1 at 2.01, 1 at 2.09 and 1 at 2.10 Å).", "Formation energy: −2.132 eV per atom, from bcc Mo (space group Im-3m) and O₂ molecules.", "Magnetism: no moments. No lower state came from starting with parallel or opposed spins.", "Band gap (rVV10): none, so it is a metal. Its electrons could fill whole bands, but these overlap the next by at least 1.00 eV. The density of states at the Fermi level, averaged over about 0.1 eV, is 0.20 per eV per atom."]}, "run_times": {"this_calculation": ["VASP, rVV10 single point, 8 runs (12 atoms): from 41 s (96 k-points, light settings) to 2.8 min (320 k-points) on 16 vCPUs (AMD EPYC), summing to 13 min.", "VASP, rVV10 single point, 2 runs (24 atoms, 48 k-points, spin-polarised, light settings): 2.7 to 2.9 min each on 32 vCPUs (AMD EPYC).", "The learned potential PET-OMat, finite-difference Hessian to precondition DFT's relaxation, 2 runs (12 atoms): 8 to 9 s each on 4 vCPUs (AMD EPYC).", "VASP, rVV10 relaxation, 2 runs (12 atoms): 7.5 min (320 k-points, 3 steps) and 8.3 min (150 k-points, 6 steps) on 16 vCPUs (AMD EPYC).", "VASP, rVV10 single point with band energies (12 atoms, 320 k-points, bands at 266 k-points): 5.7 min on 16 vCPUs (AMD EPYC).", "Together these used 12 vCPU-hours."]}}